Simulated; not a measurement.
{"formula": "Fe3Al", "space_group": "Pm-3n", "property": "plasma frequency and Fermi velocity", "method": {"name": "r²SCAN", "program": "The DFT code and BoltzTraP2 26.3.1", "known_error": "In our tests on 28 metals, its plasma frequencies missed the measured ones by 13% in the median and were mostly too high, most of all in the magnets Fe and FeSn, at 1.7 and 2.6 times the measured."}, "notes": ["BoltzTraP2 interpolated the bands from 506 irreducible k-points. The sums over the Fermi surface are at 300 K, without spin–orbit coupling. The plasma frequency is Drude's, unscreened. All electrons are taken to have one mean free path λ, which isn't calculated. Correlations that make electrons heavier are left out.", "These are the figures of the magnetic order that is given, and can change much with that order.", "The remaining notes are on the crystal's structure and ground state.", "r²SCAN puts the magnetic metals Cr, Fe and Co too low in energy beside many of their compounds, so one that has been made can seem unstable, most of all where that element is among its competing phases.", "r²SCAN can give a metal moments that are too large, or that the real one lacks, and can choose the wrong order."], "caution": "The crystal's structure or ground state is in some doubt; see the notes after the results.", "structure": {"cell": {"a": 4.616}, "sites": [["Fe", "6c", 0.25, 0, 0.5], ["Al", "2a", 0, 0, 0]], "relaxed_in": "r²SCAN", "starting_structure": "a calculated one from the Alexandria database"}, "values": {"plasma_frequency_eV": 5.4, "rms_fermi_velocity_1e5_m_per_s": 5.17, "resistivity_times_mean_free_path_1e-16_ohm_m2": 10.6, "spin_polarisation_of_current_percent": 75}, "ground_state": {"method": "r²SCAN", "program": "dft", "energy_above_hull_meV_per_atom": 81, "magnetic_order": "ferromagnetic"}, "notes_on_the_results": {"notes": ["The mean plasma frequency is 5.04 eV for the majority spin and 1.92 eV for the minority spin, which add in squares. In these sums the two spins have 0.19 and 0.33 states per eV and atom, with root-mean-square velocities of 8.01 and 2.31 × 10⁵ m/s. With one relaxation time, the current's spin polarisation is 75%, in favour of the majority spin.", "The remaining notes are on the crystal's structure and ground state.", "The crystal lies 81 meV per atom above another structure of this formula, one from our own calculations in space group R-3m.", "Another structure of this formula, one from the Materials Project in space group Fm-3m, lies 35 meV per atom below the crystal."]}, "run_times": {"this_property": ["r²SCAN single point with band energies (8 atoms, 11×11×11 k-mesh, bands at 40 k-points, spin-polarised): 18 s on 4 vCPUs (Intel Xeon).", "r²SCAN single point with band energies, 6 runs (8 atoms, 11×11×11 k-mesh, spin-polarised): from 8 s (bands at 91 k-points) to 20 s (bands at 320 k-points) on 16 vCPUs (AMD EPYC), summing to 85 s.", "BoltzTraP2, band interpolation and Boltzmann transport, 4 runs (8 atoms, 17 bands): from 23 s (91 irreducible k-points) to 29 s (204 irreducible k-points) on 4 vCPUs (Intel Xeon), summing to 1.7 min.", "Together these used 31 vCPU-minutes."]}}